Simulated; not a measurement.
{"formula": "CsInP2O7", "space_group": "P2_1/c", "property": "spin–orbit splittings at the band edges", "method": {"name": "r²SCAN with spin–orbit coupling", "program": "dft", "known_error": "In our tests on 11 semiconductors with no atom heavier than tellurium, r²SCAN's split-off energies were typically 5% under the measured ones (in Carrier and Wei, arXiv:cond-mat/0403409), while its gaps are usually too narrow, and its spin splittings have had only one test against measurement (Sakano et al., arXiv:1205.3005)."}, "notes": ["The bands, and so the gap, were made self-consistent with spin–orbit coupling, with no atom moved.", "The crystal has an inversion, which with time reversal keeps every level twofold, so no band's spins are split.", "Coordinates of k are in the reciprocal axes of the conventional cell.", "The remaining notes are on the crystal's structure and ground state.", "The gap in r²SCAN is typically 20 to 30% too narrow, by our tests."], "structure": {"cell": {"a": 7.756, "b": 10.424, "c": 8.648, "beta": 104.6}, "sites": [["Cs", "4e", 0.1944, 0.1968, 0.0443], ["In", "4e", 0.2382, 0.6012, 0.2577], ["P", "4e", 0.1327, 0.593, 0.8299], ["P", "4e", 0.4274, 0.6291, 0.6834], ["O", "4e", 0.0021, 0.0028, 0.2303], ["O", "4e", 0.0852, 0.7283, 0.7657], ["O", "4e", 0.1512, 0.5811, 0.006], ["O", "4e", 0.3193, 0.6009, 0.5156], ["O", "4e", 0.3249, 0.5575, 0.8007], ["O", "4e", 0.3861, 0.0724, 0.7741], ["O", "4e", 0.4419, 0.7291, 0.2272]], "relaxed_in": "r²SCAN", "starting_structure": "a measured one from the Crystallography Open Database"}, "values": {"r²SCAN_gap_without_the_coupling_eV": 4.84, "r²SCAN_gap_with_the_coupling_eV": 4.84, "valence_top_at": "zone-boundary point k = (0.5, 0, 0)", "conduction_bottom_at": "Γ", "valence_spin_splitting_meV": 0, "valence_spin_splitting_coefficient_α_eV_Å": 0, "conduction_spin_splitting_meV": 0, "conduction_spin_splitting_coefficient_α_eV_Å": 0}, "ground_state": {"method": "r²SCAN", "program": "dft", "energy_above_hull_meV_per_atom": 0, "magnetic_order": "none"}, "notes_on_the_results": {"notes": ["Without the coupling, neither edge is a threefold level that lies clear of the other bands, so no split-off energy is given."]}, "run_times": {"this_property": ["r²SCAN+SOC single point with band energies (44 atoms, 16 k-points, with a search for the band edges over many further k-points): 44 s on 16 vCPUs (AMD EPYC)."]}}